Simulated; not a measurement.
{"formula": "C9H13Cl2N3O", "space_group": "P-1", "property": "spin–orbit splittings at the band edges", "method": {"name": "r²SCAN with spin–orbit coupling", "program": "dft", "known_error": "In our tests on 11 semiconductors with no atom heavier than tellurium, r²SCAN's split-off energies were typically 5% under the measured ones (in Carrier and Wei, arXiv:cond-mat/0403409), while its gaps are usually too narrow, and its spin splittings have had only one test against measurement (Sakano et al., arXiv:1205.3005)."}, "notes": ["The bands, and so the gap, were made self-consistent with spin–orbit coupling, with no atom moved.", "The crystal has an inversion, which with time reversal keeps every level twofold, so no band's spins are split.", "Coordinates of k are in the reciprocal axes of the conventional cell.", "The remaining notes are on the crystal's structure and ground state.", "In a crystal of molecules, the gap in r²SCAN+rVV10 was typically 35 to 45% narrower than by G₀W₀ in our tests."], "structure": {"cell": {"a": 6.871, "b": 8.851, "c": 9.906, "alpha": 70.12, "beta": 89.28, "gamma": 70.41}, "sites": [["C", "2i", 0.0309, 0.1757, 0.4993], ["C", "2i", 0.0567, 0.1827, 0.7407], ["C", "2i", 0.1018, 0.6528, 0.3095], ["C", "2i", 0.1191, 0.6639, 0.5513], ["C", "2i", 0.1188, 0.0988, 0.6445], ["C", "2i", 0.1884, 0.5741, 0.4562], ["C", "2i", 0.319, 0.4117, 0.2588], ["C", "2i", 0.34, 0.4077, 0.5007], ["C", "2i", 0.4021, 0.3262, 0.4032], ["H", "2i", -0.0356, 0.7842, 0.8654], ["H", "2i", 0.0892, 0.1073, 0.4264], ["H", "2i", 0.1249, 0.6296, 0.107], ["H", "2i", 0.1706, 0.6164, 0.8938], ["H", "2i", 0.1854, 0.6011, 0.6635], ["H", "2i", 0.19, 0.1978, 0.9141], ["H", "2i", 0.2391, 0.9729, 0.68], ["H", "2i", 0.2262, 0.8601, 0.9275], ["H", "2i", 0.3254, 0.9222, 0.0465], ["H", "2i", 0.3636, 0.3592, 0.1741], ["H", "2i", 0.4055, 0.3437, 0.6133], ["H", "2i", 0.421, 0.9451, 0.8848], ["H", "2i", 0.5147, 0.197, 0.4377], ["O", "2i", 0.1056, 0.7218, 0.916], ["N", "2i", 0.1303, 0.1172, 0.8873], ["N", "2i", 0.1749, 0.568, 0.2169], ["N", "2i", 0.2864, 0.9503, 0.9375], ["Cl", "2i", 0.3361, 0.0067, 0.232], ["Cl", "2i", 0.3487, 0.3747, 0.9033]], "relaxed_in": "r²SCAN+rVV10", "starting_structure": "a measured one from the Crystallography Open Database"}, "values": {"r²SCAN_gap_without_the_coupling_eV": 2.07, "r²SCAN_gap_with_the_coupling_eV": 2.07, "valence_top_at": "zone-boundary point k = (0, 0, 0.5)", "conduction_bottom_at": "near k = (0.53, 0.5, 0.43)", "valence_spin_splitting_meV": 0, "valence_spin_splitting_coefficient_α_eV_Å": 0, "conduction_spin_splitting_meV": 0, "conduction_spin_splitting_coefficient_α_eV_Å": 0}, "ground_state": {"method": "r²SCAN+rVV10", "program": "dft", "energy_above_hull_meV_per_atom": 202, "magnetic_order": "none"}, "notes_on_the_results": {"notes": ["Without the coupling, neither edge is a threefold level that lies clear of the other bands, so no split-off energy is given."]}, "run_times": {"this_property": ["r²SCAN single point, 2 runs (56 atoms): 7 s (24 k-points) and 16 s (80 k-points) on 16 vCPUs (AMD EPYC).", "r²SCAN single point with band energies, 3 runs (56 atoms, 24 k-points): from 10 s (bands at 15 k-points) to 24 s (bands at 106 k-points) on 16 vCPUs (AMD EPYC), summing to 47 s.", "r²SCAN+SOC single point with band energies (56 atoms, 24 k-points, with a search for the band edges over many further k-points): 20 s on 16 vCPUs (AMD EPYC).", "Together these used 24 vCPU-minutes."]}}